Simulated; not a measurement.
{"formula": "ScAg2Au", "space_group": "I-4m2", "property": "electric field gradients and quadrupole couplings", "method": {"name": "r²SCAN", "program": "dft", "known_error": "These runs use's own PAW data, which differ from the ground state's."}, "notes": ["The gradients are for atoms at rest. Vzz is the tensor's principal value of largest size. A coupling is the size of eQVzz/h, for the isotope's tabulated quadrupole moment Q (Stone, IAEA, INDC(NDS)-0833, 2021). A site's number counts its element's sites in the structure's order.", "Spin–orbit coupling is left out, which can move the gradients at and beside Au. In our tests it moved some heavy elements' by next to nothing, and Bi's in Bi₂Se₃ by over half."], "caution": "Some of these results are doubtful; see the notes after them.", "structure": {"cell": {"a": 4.254, "c": 7.963}, "sites": [["Sc", "2a", 0, 0, 0], ["Ag", "2b", 0, 0, 0.5], ["Ag", "2c", 0, 0.5, 0.25], ["Au", "2d", 0, 0.5, 0.75]], "relaxed_in": "r²SCAN", "starting_structure": "a calculated one from the Alexandria database"}, "values": {"sites": {"Sc": {"Vzz_1e21_V_per_m2": 0.94, "asymmetry": 0.0, "isotope": "45Sc", "quadrupole_coupling_size_MHz": 5.0, "highest_NQR_line_MHz": 1.07}, "Ag1": {"Vzz_1e21_V_per_m2": -3.45, "asymmetry": 0.0}, "Ag2": {"Vzz_1e21_V_per_m2": 0.0}, "Au": {"Vzz_1e21_V_per_m2": -9.74, "asymmetry": 0.0, "Vzz_axis": "along c", "isotope": "197Au", "quadrupole_coupling_size_MHz": 129, "highest_NQR_line_MHz": 64.4}}}, "ground_state": {"method": "r²SCAN", "program": "dft", "energy_above_hull_meV_per_atom": 73, "magnetic_order": "none"}, "notes_on_the_results": {"notes": ["By Löwdin's projections in the DFT code, Au's d orbitals hold 9.67 electrons, and dxy + dx²−y² − (dxz + dyz)/2 − dz² is +0.01, with z along the axis of Vzz. These counts move charge from anions to cations, so they compare only between sites with like neighbours, and to about 0.03 electron. A positive imbalance makes Vzz more positive, but uneven p orbitals, which aren't counted, often outweigh it.", "At Ag2, Vzz is under 0.005 in size, and is counted as zero.", "The gradient at Au is less sure than the known error says. Those of linear gold(I) were 11 to 38% too small, and those of square-planar gold(III) up to 1.9 mm/s off, most of all where the measured one is near zero.", "At Sc and Ag1, a coarser mesh of k-points may change the gradient by up to a quarter, or by 0.04 × 10²¹ V/m² where it is small."]}, "run_times": {"this_property": ["r²SCAN single point with electric field gradients (4 atoms, 16,000 k-points): 3.3 min on 4 vCPUs (Intel Xeon).", "r²SCAN single point with electric field gradients on a coarser k-mesh as a check (4 atoms, 5,488 k-points): 41 s on 4 vCPUs (Intel Xeon).", "r²SCAN single point (4 atoms, 3,456 k-points): 69 s on 4 vCPUs (Intel Xeon).", "Together these used 20 vCPU-minutes."]}}